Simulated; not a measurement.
{"formula": "LiBa3IrO6", "space_group": "C2/c", "property": "lattice thermal conductivity", "of": {"temperature_K": 300}, "method": {"name": "the phonons' Boltzmann equation with three-phonon, four-phonon and isotope scattering but none by spins, and wave-like tunnelling between branches, on forces from r²SCAN", "program": "The DFT code, phono3py 4.13 and FourPhonon 1.3, with our own scripts for the force constants", "known_error": "Our test against measurement left out runs that failed such a check."}, "notes": ["The crystal is taken as perfectly ordered, and any mixing of its elements on one kind of site, as in a solid solution, would usually lower the conductivity, and greatly if their masses differ widely.", "The forces are those of the antiferromagnetic state that was calculated, at 0 K. Heat that the spins carry is left out, and so is their scattering of phonons. That scattering would lower the lattice's part, above all where the spins are disordered. In our test at 300 K, MnF₂, MnO and MnTe, and NiO and Fe₂O₃ with a U, came out at 0.7 to 1.4 times their measured conductivities, but Cr₂O₃ at 3.4 times.", "An element's sites are numbered in the order in which the structure lists them.", "Wavevectors q are in the reciprocal axes of the conventional cell.", "The values leave out spin–orbit coupling.", "The remaining notes are on the crystal's structure and ground state.", "The magnetic orders were compared without spin–orbit coupling, which is strong on Ir, and can change which is lowest.", "r²SCAN can choose the wrong magnetic order, or give one to a crystal that really has none."], "caution": "Some of these results are doubtful; see the notes after them.", "structure": {"cell": {"a": 9.511, "b": 10.145, "c": 7.099, "beta": 93.5}, "sites": [["Li", "4e", 0, 0.7359, 0.25], ["Ba", "4e", 0, 0.3941, 0.25], ["Ba", "8f", 0.1834, 0.0721, 0.3971], ["Ir", "4c", 0.25, 0.25, 0], ["O", "8f", 0.0788, 0.1591, 0.0552], ["O", "8f", 0.1312, 0.4051, 0.9096], ["O", "8f", 0.2205, 0.1845, 0.7305]], "relaxed_in": "r²SCAN", "starting_structure": "a calculated one from the Open Quantum Materials Database"}, "values": {"conductivity_W_per_m_K": null}, "ground_state": {"method": "r²SCAN", "program": "dft", "energy_above_hull_meV_per_atom": 0, "magnetic_order": "antiferromagnetic", "kind_of_order_is_decided_in_this_method": false}, "notes_on_the_results": {"notes": ["The conductivity isn't settled, since the fitted force constants miss the cubic forces by 27.0%, where the limit is 25%. That is a failure of the fit, which in a magnet or a metal can come of the electrons changing their state as the atoms move.", "The solution itself came to 2.79 W/(m K), as a mean over directions. That and the figures below may be far off, and count as no values. The force constants were fitted to the forces in 34 randomly displaced supercells, with Born charges found by perturbation theory with PBEsol+U, on the crystal as relaxed in that, with a U of 2.5 eV on Ir.", "By direction, the solution came to 2.38 W/(m K) along a, 2.83 along b and 3.21 along c, and its principal values are 2.23, 2.83 and 3.33. The lowest lies 19° from the normal to b and c.", "The heat capacity is 2.27 MJ/(m³ K). In displacements as large as classical thermal motion's, the cubic forces are 19% of the harmonic ones. The strongest bonds set that figure, which says little of a loosely held atom. Over all the modes, most of which carry little heat, the phonons' widths are on average 3.5% of their frequencies. Four-phonon collisions make 3% of the scattering of those that carry the heat.", "Half of the heat is carried by phonons below 50 cm⁻¹, and nine tenths below 124, in a spectrum that reaches 657. Half is carried by free paths of over 24 nm, in modes that hold 0.68% of the heat capacity. Half is carried by phonons that are faster than 2.4 km/s, and half by those that live longer than 9.2 ps. These medians follow whichever modes still carry the heat, so more scattering can raise them.", "By frequency, in steps of 25 cm⁻¹ from zero, the shares of the heat are 12, 38, 28, 7, 6, 3, 1, 0 and 1%, with 5% above 225. By branch, counted from the lowest at each wavevector, the first 6 carry 18, 28, 30, 3, 1 and 1%, and the other 60 together 19%.", "These are the 8 modes with the largest shares of the heat on this mesh of 250 wavevectors, each with its number of equivalent wavevectors, its frequency, speed and lifetime, and their joint share: branch 3 at q = (0, 1/5, 0), ×2, 32 cm⁻¹, 4.8 km/s, 42 ps, 5.7%; branch 2 at q = (1/5, 0, 0), ×2, 18 cm⁻¹, 3.3 km/s, 59 ps, 4.1%; branch 3 at q = (0, 0, 1/5), ×2, 42 cm⁻¹, 4.5 km/s, 20 ps, 3.7%; branch 3 at q = (0, 1/5, 1/5), ×4, 52 cm⁻¹, 4.5 km/s, 12 ps, 3.5%; branch 3 at q = (1/5, 1/5, −1/5), ×4, 64 cm⁻¹, 4.5 km/s, 11 ps, 2.6%; branch 3 at q = (1/5, 1/5, 0), ×4, 42 cm⁻¹, 4.2 km/s, 13 ps, 2.5%; branch 2 at q = (0, 1/5, 0), ×2, 18 cm⁻¹, 2.7 km/s, 50 ps, 2.2%; branch 3 at q = (1/5, 0, −1/5), ×2, 56 cm⁻¹, 4.6 km/s, 14 ps, 2.1%. The modes nearest Γ also stand for the longer waves that the mesh misses, so their shares, and those of the lowest frequencies, depend on the mesh.", "It would be 2% higher without four-phonon scattering, the same with one isotope of each element, and the same by relaxation times, which treat every collision as resisting the flow. Tunnelling between modes gives 13% of it, or 0.36 W/(m K), which is left out of the shares of the heat above. Our own correction for the longest sound waves, which phono3py's mesh samples poorly, gives 15% of the conductivity. In grains of 100 nm, whose walls scatter every phonon, it is 2.12 W/(m K), or 76% as much. That includes 0.36 W/(m K) of tunnelling, which was calculated again with the walls' scattering added to the modes' widths. Of the heat in those grains, tunnelling aside, half is carried below 56 cm⁻¹ and nine tenths below 146, and the lowest three branches carry 67%. With tunnelling, the conductivity within such a grain is 1.91 W/(m K) along a, 2.05 along b and 2.40 along c. Tunnelling isn't calculated again for the mean values without four-phonon scattering and with one isotope of each element, but is held at 0.36 W/(m K).", "By the fitted force constants, the lowest optical mode at Γ is 80 cm⁻¹, with 86% of its kinetic energy on Ba (84% on Ba2) and 11% on Ir; and the lowest mode of the waves that double the cell, at the zone-boundary point q = (1, 0, 0), is 51 cm⁻¹, with 63% of its kinetic energy on Ba (60% on Ba2), 26% on Ir and 10% on O. A mode can be low because its atoms are heavy, so these shares needn't show which atom is held most loosely.", "A separate calculation of its harmonic spectrum, by frozen waves, found no imaginary mode at its own wavevectors.", "The remaining notes are on the crystal's structure and ground state.", "The crystal's relaxation began in space group R-3c with 22 atoms in the primitive cell, and didn't keep that symmetry.", "Against the structure on which the magnetic orders were first compared, the lowest one's relaxation strains the crystal by up to 1.7% and shifts atoms by up to 0.14 Å.", "Without a U, the gap in r²SCAN of a compound with moments on an open d shell can be several times too narrow.", "By the formula's charges, its Ir has four 5d electrons, and in an octahedron spin–orbit coupling usually leaves such an ion with no moment (J = 0). So the real crystal may well have no moments on Ir, and no order of them. In our tests K₂OsBr₆ and Ba₂YIrO₆ kept their moments even with the coupling, though both are really non-magnetic (Warzanowski et al., doi:10.1103/PhysRevB.108.125120, 2023; and Hammerath et al., arXiv:1707.06027, 2017)."]}, "run_times": {"this_property": ["Drawing of randomly displaced supercells: 4 s on 4 vCPUs (AMD EPYC).", "r²SCAN single point, 40 runs (spin-polarised): from 2.6 min (132 atoms, 16 k-points) to 26 min (220 atoms, 12 k-points) on 16 vCPUs, summing to 7.8 h.", "PBEsol+U single point, 4 runs (44 atoms, spin-polarised): from 13 s (16 k-points) to 46 s (60 k-points) on 16 vCPUs (Intel Xeon), summing to 1.9 min.", "PBEsol+U search for the lowest filling of the orbitals (44 atoms, 4 k-points, spin-polarised, light settings): 12 min on 4 vCPUs (Intel Xeon).", "PBEsol+U relaxation (44 atoms, 36 k-points, spin-polarised, 7 steps): 49 s on 16 vCPUs (Intel Xeon).", "PBEsol+U single point with band energies, 3 runs (44 atoms, 60 k-points, spin-polarised): from 42 s (bands at 20 k-points) to 1.9 min (bands at 101 k-points) on 16 vCPUs (Intel Xeon), summing to 3.6 min.", "PBEsol+U DFPT permittivity and Born charges with their ground state (44 atoms, 60 k-points, further k-points of its own for the field's response, spin-polarised): 8.3 min on 16 vCPUs (Intel Xeon).", "phono3py and FourPhonon, phonon Boltzmann transport with three-phonon scattering and randomly sampled four-phonon processes, after a fit of force constants to given forces (22 atoms, 250 three-phonon q-points): 5.7 min on 16 vCPUs (AMD EPYC).", "Together these used 131 vCPU-hours."]}}